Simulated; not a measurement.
{"formula": "MgHg2Se3", "space_group": "Imm2", "property": "point defect", "of": {"defect": "N on Se's site", "site": ["Se", "2b", 0, 0.5, 0.2712]}, "method": {"name": "HSE06 supercell at one k-point, with the atoms held where r²SCAN+rVV10 left them after a search in PBEsol, and corrected for its size", "program": "VASP 6.6.1, with our DFT code for the band gap and the permittivities, and pydefect 0.10.1 for the correction"}, "notes": ["Charges from +3 to −1 were calculated, in a supercell of 48 atoms whose images lie 10.5 Å apart. There, at one mean-value k-point, away from Γ, VASP relaxed 18 defect structures with PBEsol, and then, with r²SCAN+rVV10, the best at each charge that the defect held. A relaxation stops, often at its first step in the second functional, once it is predicted to gain under 4 meV more in the first or 8 meV in the second, and that gain is counted. One that runs out of steps may have up to 50 meV left. The size correction (after Kumagai and Oba) uses a static permittivity of 14.3 to 16.9 by axis, from our DFT code's perturbation theory with r²SCAN. That functional gives this crystal a direct gap of only 0.53 eV, so the permittivity is a rough one, from a coarse k-mesh that avoids the points of high symmetry. Of two sites it is on the one that is lowest at a charge of −1, by 0.35 eV in PBEsol. Its other charges were started only there, and on another site its levels may differ.", "Only the nearest neighbours are listed, so longer bonds may be left out."], "caution": "Some of these results are doubtful; see the notes after them.", "structure": {"cell": {"a": 4.314, "b": 12.865, "c": 6.041}, "sites": [["Mg", "2a", 0, 0, 0], ["Hg", "4d", 0, 0.3343, 0.0058], ["Se", "2b", 0, 0.5, 0.2712], ["Se", "4d", 0, 0.1619, 0.2479]], "relaxed_in": "r²SCAN+rVV10", "starting_structure": "a calculated one from the Alexandria database"}, "values": {"host_band_gap_eV": 0.97, "stable_charges": [3, 2, -1], "further_charges_may_be_stable": true, "transition_levels": [{"charges": "+3/+2", "above_valence_band_eV": 0.06, "below_conduction_band_eV": 0.91}, {"charges": "+2/-1", "above_valence_band_eV": 0.31, "below_conduction_band_eV": 0.66}]}, "ground_state": {"method": "r²SCAN+rVV10", "program": "our DFT code", "energy_above_hull_meV_per_atom": 36, "magnetic_order": "none"}, "notes_on_the_results": {"notes": ["VASP then ran HSE06 on four of the defect's structures and on the perfect cell, with the atoms held. Those are the states that were stable in r²SCAN or might become so, and the hybrid hasn't tested any other charge. The valence-band top is the perfect cell's highest level, moved by r²SCAN's step from its k-point to the true top, and the gap of 1.0 eV is HSE06's by our DFT code. These values leave out spin–orbit coupling, which narrows the ground state's gap by 0.08 eV.", "As the Fermi level rises through the gap, the defect's charge goes from +3 to +2, then −1. (+3/+2) lies 0.06 eV above the valence-band top and 0.91 eV below the conduction-band bottom. (+2/−1) lies 0.31 eV above the valence-band top and 0.66 eV below the conduction-band bottom. It takes more than one electron at once (negative U), and there the charge +1 lies 0.04 eV higher and 0 lies 0.28 eV higher by a hydrogen-like estimate.", "Counting from the valence-band top, the study from r²SCAN+rVV10's energies, in the same gap, has (+3/+2) at 0.01 eV; (+2/−1) at 0.10 eV.", "At a charge of −1, it has 2 Mg at 2.02 Å and 2 Hg at 2.20 Å, where Se had 2 Mg at 2.56 Å and 2 Hg at 2.67 Å. At a charge of +2, with one unpaired electron and 66% of the atoms' spin on one N, it has 1 Se at 1.81 Å and 2 Mg at 2.05 Å, where Se had 2 Mg at 2.56 Å and 2 Hg at 2.67 Å (of which 2 Hg are now 4.02 to 4.69 Å away), and lies 1.5 Å off the site, and one Se atom has moved 1.0 Å towards the defect's site. At a charge of +3, it has 1 Se at 1.76 Å and 2 Mg at 2.02 to 2.06 Å, where Se had 2 Mg at 2.56 Å and 2 Hg at 2.67 Å (of which 2 Hg are now 3.87 to 4.59 Å away), and lies 1.3 Å off the site, and one Se atom has moved 1.7 Å towards the defect's site, and two Se have formed a bond of 2.80 Å.", "That near the valence-band top, and at so high a charge, (+3/+2) may not lie in the gap at all, given the error of the correction for the cell's size.", "The remaining notes are on the crystal's structure and ground state.", "In r²SCAN+rVV10, a gap as narrow as this crystal's is often half the real one, or less."], "on_the_method": {"known_error": "Only two deep acceptors' levels were checked, which were 0.06 and 0.13 eV deeper than measured."}}, "run_times": {"this_property": ["Our DFT code, r²SCAN single point, 2 runs (6 atoms): 7 s (72 k-points) and 12 s (240 k-points) on 4 vCPUs (Intel Xeon 6975P-C).", "Our DFT code, r²SCAN single point with band energies, 2 runs (6 atoms, 135 k-points): 13 s (bands at 4 k-points) and 34 s (bands at 136 k-points) on 4 vCPUs.", "Our DFT code, HSE06 single point (6 atoms, 135 k-points): 59 s on 16 vCPUs (AMD EPYC).", "Our DFT code, r²SCAN single point with band energies (6 atoms, 135 k-points, bands at 4 k-points): 7 s on 4 vCPUs (AMD EPYC).", "Our DFT code, r²SCAN DFPT permittivity and Born charges with their ground state (6 atoms, 48 k-points): 3.3 min on 4 vCPUs (Intel Xeon 6975P-C).", "Our DFT code, r²SCAN DFPT Γ-point phonons with their ground state (6 atoms, 48 k-points): 7.2 min on 4 vCPUs (AMD EPYC).", "pydefect, finite-size charge corrections, 23 runs: 2 to 3 s each on 4 vCPUs (AMD EPYC), summing to 51 s.", "Its runs, timed or not, include those on the perfect crystal, and the semilocal search for the defect's structures."]}}